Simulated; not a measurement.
{"material": "P6₃/mmc Zr(0001) on Pm-3m NdB₆(111)", "family": "joints between two conductors", "design": {"substrate": "NdB6", "film": "Zr", "fit": 1}, "method": "One abrupt interface between two stoichiometric slabs in vacuum, at 0 K, with the film strained to the substrate. Indices are on the axes of each space group's standard setting. Each crystal was relaxed beforehand in r²SCAN+rVV10 in VASP. The learned potential PET-MAD ranked its faces and endings, and with D3 chose the arrangement, and but for magnetic metals and some other magnets set the film's thinning and inner displacements and each slab's far face, which DFT holds as they are. r²SCAN+rVV10 in our DFT code (PAW, 480 eV, dipole correction) relaxed up to 6 Å on each side of the interface, and the same atoms of each slab alone, for up to three pairs of endings. The values are those of the pair with the highest work of separation less the cost of its two cuts, which is the potential's less what the bare slabs gain in DFT.", "check_against_measurements": {"summary": "The works were compared with published values for 30 pairs. The 6 pairs of solid elements, whose values rest on estimated surface energies, were 0.27 J/m² off (root mean square), but the 24 of a metal on a carbide, nitride or boride, mostly measured as liquid drops and then raised by 28% (the median by which the solid metals' calculated surface energies exceed their liquids' measured surface tensions), were 1.3 J/m² too high on average, and their differences hardly beat predicting none (1.15 against 1.26 J/m²). The work functions of 41 faces, nearly all of elements, were 0.31 eV off, and 0.11 eV too low on average. Works between other compounds, and the distance, are unchecked. About a fifth of the library was added after this comparison: most of its magnets, ordered alloys and semimetals, every crystal of over 24 atoms, and those with Pr, Nd or a noble gas.", "properties": {"work of separation": {"bar": "missed, with an error in a change of 1.18 J/m², against a bar of 0.45 and 1.44 for predicting no change", "least_change_taken_as_resolved": "1.45 J/m²"}, "contact potential": {"bar": "missed, with an error in a change of 0.41 eV, against a bar of 0.30 and 0.82 for predicting no change", "least_change_taken_as_resolved": "0.45 eV"}}}, "warnings": ["The 4f electrons of Nd are held in the core, as for a trivalent atom, by pslibrary's PAW files with an added f projector that was set by agreement with VASP.", "Nothing tests how far the two crystals would react in time, or whether this interface could be grown. Other faces, endings or oxygen contents can give very different values."], "substrate": {"formula": "NdB6", "space_group": "Pm-3m", "lattice_lengths_A": [4.124, 4.124, 4.124], "face": "(111)", "cells_in_the_ending": 1, "outer_planes_before_relaxing": "B₃, Nd at 0.5 Å, B₃ at 1.0 Å, B₃ at 2.4 Å", "on_the_relaxed_bare_face": "each element's outermost atom lies at a depth of 0.0 Å for B and 0.5 Å for Nd", "bare_work_function_eV": 4.1}, "film": {"formula": "Zr", "space_group": "P6_3/mmc", "lattice_lengths_A": [3.236, 3.236, 5.14], "face": "(0001)", "cells_in_the_ending": 1, "outer_planes_before_relaxing": "Zr, Zr at 2.6 Å", "note": "The lattice lengths are the unstrained crystal's, and the bare levels the strained film's.", "bare_work_function_eV": 4.38}, "fit": "13 cells of Zr(0001) on 4 of NdB₆(111), with [2-750] along [10-1], in 117.8 Å² and 205 atoms; the film is strained by +0.0% and +0.0% in the plane and +0.1% along its normal", "values": {"work_of_separation_J_per_m2": 3.09, "shortest_distance_across_A": 2.33, "contact_potential_eV": 0.28}, "standard_errors": {}, "definitions": {"work_of_separation_J_per_m2": "The energy to part the interface into two relaxed slabs, with the film still strained.", "shortest_distance_across_A": "The shortest distance between an atom of the substrate and one of the film.", "contact_potential_eV": "The film's work function less the substrate's, on the bare faces that join."}, "search": ["the learned potential PET-MAD, with D3's dispersion, relaxed 32 placings, and has a work of separation of 3.23 J/m² for this one", "NdB₆ ends, before relaxing and in one cell of its face, in B₃, Nd at 0.5 Å, B₃ at 1.0 Å, B₃ at 2.4 Å", "Zr ends, before relaxing and in one cell of its face, in Zr, Zr at 2.6 Å", "the potential has no spin, and was given La in place of Nd"], "other_endings": [], "bonding": "shortest distance across 2.33 Å (Zr–B, the film's atom first); contacts within 1.17 times their covalent radii and 0.7 Å of both atoms' shortest: Zr–B 36.5 per nm² at 2.33–3.03 Å, Zr–Nd 4.2 per nm² at 2.97–3.26 Å", "structure": {"cell_A": [[11.665, 0.0, 0.0], [-5.833, 10.102, 0.0], [0.0, 0.0, 35.84]], "symbols": "B B B Nd B B B B B B Nd B B B B B B Nd B B B B B B Nd B B B B B B Nd B B B B B B Nd B B B B B B Nd B B B B B B Nd B B B B B B Nd B B B B B B Nd B B B B B B Nd B B B B B B Nd B B B B B B Nd B B B B B B Nd B B B B B B Nd B B B B B B Nd B B B B B B Nd B B B B B B Nd B B B B B B Nd B B B B B B Nd B B B Zr Zr Zr Zr Zr Zr Zr Zr Zr Zr Zr Zr Zr Zr Zr Zr Zr Zr Zr Zr Zr Zr Zr Zr Zr Zr Zr Zr Zr Zr Zr Zr Zr Zr Zr Zr Zr Zr Zr Zr Zr Zr Zr Zr Zr Zr Zr Zr Zr Zr Zr Zr Zr Zr Zr Zr Zr Zr Zr Zr Zr Zr Zr Zr Zr", "substrate_atoms": 140, "positions_from_the_learned_potential_A": [[5.03, 0.46, 6.62], [2.92, 4.12, 6.62], [0.81, 0.46, 6.62], [-0.01, 3.37, 7.03], [3.78, 1.19, 7.36], [2.92, 2.67, 7.36], [2.06, 1.19, 7.36], [2.05, 2.19, 8.84], [2.92, 0.69, 8.84], [3.78, 2.18, 8.84], [8.75, 5.05, 9.4], [0.88, 2.86, 9.82], [-0.0, 4.38, 9.82], [-0.88, 2.86, 9.82], [-0.87, 3.87, 11.26], [0.0, 2.36, 11.26], [0.87, 3.87, 11.26], [2.92, 1.68, 11.78], [-2.03, 4.53, 12.27], [-0.03, 1.01, 12.25], [2.03, 4.56, 12.24], [4.91, 0.53, 13.66], [2.88, 4.04, 13.67], [0.83, 0.5, 13.66], [-0.02, 3.39, 14.37], [3.67, 1.17, 14.63], [2.8, 2.69, 14.65], [1.94, 1.18, 14.66], [1.9, 2.22, 16.13], [2.79, 0.64, 16.11], [3.69, 2.19, 16.05], [5.91, 9.87, 16.37], [0.9, 3.05, 17.31], [0.1, 4.57, 17.16], [-0.91, 3.11, 17.23], [2.11, 5.51, 6.62], [0.0, 9.17, 6.62], [-2.11, 5.52, 6.62], [-2.92, 8.42, 7.03], [0.86, 6.24, 7.36], [0.0, 7.72, 7.36], [-0.86, 6.24, 7.36], [-0.87, 7.24, 8.84], [-0.0, 5.74, 8.84], [0.86, 7.24, 8.84], [5.83, 10.1, 9.4], [-2.04, 7.91, 9.82], [-2.92, 9.43, 9.82], [-3.8, 7.91, 9.82], [-3.79, 8.92, 11.26], [-2.92, 7.41, 11.26], [-2.04, 8.92, 11.26], [0.0, 6.73, 11.78], [-4.97, 9.6, 12.24], [-2.9, 6.05, 12.25], [-0.87, 9.62, 12.24], [2.05, 5.59, 13.66], [-0.02, 9.13, 13.66], [-2.01, 5.56, 13.67], [-2.93, 8.4, 14.25], [0.9, 6.32, 14.64], [-0.0, 7.81, 14.63], [-0.84, 6.29, 14.65], [-0.88, 7.35, 16.1], [0.08, 5.83, 16.09], [0.93, 7.4, 16.06], [-2.75, 5.22, 16.42], [-2.01, 7.95, 17.28], [-3.02, 9.45, 17.29], [-3.81, 7.83, 17.27], [10.86, 0.46, 6.62], [8.75, 4.12, 6.62], [6.64, 0.46, 6.62], [5.83, 3.37, 7.03], [9.61, 1.19, 7.36], [8.75, 2.67, 7.36], [7.89, 1.19, 7.36], [7.88, 2.19, 8.84], [8.75, 0.69, 8.84], [9.61, 2.18, 8.84], [2.92, 5.05, 9.4], [6.71, 2.86, 9.82], [5.83, 4.38, 9.82], [4.95, 2.86, 9.82], [4.96, 3.87, 11.26], [5.83, 2.36, 11.26], [6.7, 3.87, 11.26], [8.75, 1.68, 11.78], [3.78, 4.53, 12.24], [5.84, 1.04, 12.27], [7.89, 4.53, 12.26], [10.76, 0.5, 13.7], [8.76, 4.03, 13.72], [6.7, 0.52, 13.73], [5.87, 3.33, 14.32], [9.63, 1.2, 14.75], [8.74, 2.69, 14.79], [7.9, 1.17, 14.8], [7.88, 2.14, 16.31], [8.85, 0.67, 16.28], [9.68, 2.26, 16.24], [5.56, 0.05, 16.37], [6.54, 2.65, 17.23], [5.83, 4.28, 17.17], [4.89, 2.82, 16.93], [7.94, 5.51, 6.62], [5.84, 9.17, 6.62], [3.72, 5.52, 6.62], [2.91, 8.42, 7.03], [6.69, 6.24, 7.36], [5.83, 7.72, 7.36], [4.97, 6.24, 7.36], [4.97, 7.24, 8.84], [5.83, 5.74, 8.84], [6.7, 7.24, 8.84], [0.0, 10.1, 9.4], [3.79, 7.91, 9.82], [2.91, 9.43, 9.82], [2.04, 7.91, 9.82], [2.04, 8.92, 11.26], [2.92, 7.41, 11.26], [3.79, 8.92, 11.26], [5.83, 6.73, 11.78], [0.88, 9.63, 12.26], [2.93, 6.06, 12.24], [4.94, 9.6, 12.25], [7.9, 5.54, 13.67], [5.82, 9.06, 13.66], [3.81, 5.53, 13.66], [2.93, 8.45, 14.33], [6.75, 6.18, 14.64], [5.88, 7.68, 14.63], [5.02, 6.17, 14.62], [4.99, 7.16, 16.05], [5.91, 5.6, 16.07], [6.78, 7.17, 16.11], [3.0, 5.07, 16.37], [3.87, 7.84, 17.04], [3.15, 9.41, 17.26], [2.09, 8.0, 17.14], [8.1, 3.44, 29.22], [8.56, 1.63, 26.79], [8.11, 3.44, 24.19], [8.64, 1.65, 21.42], [8.07, 3.54, 18.93], [5.86, 5.77, 29.22], [6.31, 3.96, 26.79], [5.87, 5.77, 24.19], [6.42, 4.09, 21.64], [5.83, 6.43, 18.42], [4.96, 2.66, 29.22], [5.42, 0.85, 26.79], [4.97, 2.66, 24.19], [5.51, 0.99, 21.64], [5.12, 3.14, 19.24], [3.61, 8.1, 29.22], [4.07, 6.29, 26.79], [3.62, 8.1, 24.19], [4.06, 6.12, 21.56], [3.28, 8.03, 19.28], [2.72, 4.99, 29.22], [3.17, 3.18, 26.79], [2.72, 5.0, 24.19], [3.07, 3.16, 21.63], [2.31, 4.7, 19.2], [1.82, 1.88, 29.22], [2.28, 0.08, 26.79], [1.83, 1.89, 24.19], [2.37, 0.06, 21.68], [2.58, 1.66, 18.44], [7.2, 0.33, 29.22], [1.83, 8.62, 26.79], [7.21, 0.33, 24.19], [1.61, 8.72, 21.57], [7.31, 0.44, 18.79], [0.47, 7.32, 29.22], [0.93, 5.52, 26.79], [0.48, 7.33, 24.19], [0.95, 5.63, 21.6], [0.17, 6.99, 18.41], [-0.42, 4.22, 29.22], [0.03, 2.41, 26.79], [-0.42, 4.22, 24.19], [0.13, 2.19, 21.55], [-0.56, 4.05, 19.39], [10.34, 1.11, 29.22], [4.97, 9.4, 26.79], [10.35, 1.11, 24.19], [4.9, 9.4, 21.63], [10.27, 1.12, 18.7], [-1.77, 9.65, 29.22], [-1.31, 7.85, 26.79], [-1.76, 9.66, 24.19], [-1.32, 7.76, 21.69], [-1.44, 9.51, 19.32], [-2.67, 6.55, 29.22], [-2.21, 4.74, 26.79], [-2.66, 6.55, 24.19], [-2.26, 4.7, 21.78], [-2.78, 6.55, 19.31], [-4.91, 8.88, 29.22], [7.21, 7.07, 26.79], [-4.9, 8.88, 24.19], [7.08, 7.1, 21.61], [-4.75, 9.17, 19.28]], "relaxed_positions_A": [[5.03, 0.46, 6.62], [2.92, 4.12, 6.62], [0.81, 0.46, 6.62], [-0.01, 3.37, 7.03], [3.78, 1.19, 7.36], [2.92, 2.67, 7.36], [2.06, 1.19, 7.36], [2.05, 2.19, 8.84], [2.92, 0.69, 8.84], [3.78, 2.18, 8.84], [8.75, 5.05, 9.4], [0.88, 2.86, 9.82], [-0.0, 4.38, 9.82], [-0.88, 2.86, 9.82], [-0.87, 3.87, 11.26], [0.0, 2.36, 11.26], [0.87, 3.87, 11.26], [2.92, 1.68, 11.78], [-2.03, 4.53, 12.23], [-0.02, 1.0, 12.21], [2.03, 4.56, 12.22], [4.92, 0.52, 13.64], [2.89, 4.04, 13.64], [0.84, 0.5, 13.63], [0.02, 3.43, 14.37], [3.7, 1.16, 14.59], [2.83, 2.69, 14.6], [1.96, 1.18, 14.61], [1.93, 2.22, 16.07], [2.8, 0.62, 16.06], [3.73, 2.2, 16.0], [5.86, 9.89, 16.27], [0.89, 3.0, 17.22], [0.13, 4.54, 17.1], [-0.88, 3.07, 17.14], [2.11, 5.51, 6.62], [0.0, 9.17, 6.62], [-2.11, 5.52, 6.62], [-2.92, 8.42, 7.03], [0.86, 6.24, 7.36], [0.0, 7.72, 7.36], [-0.86, 6.24, 7.36], [-0.87, 7.24, 8.84], [-0.0, 5.74, 8.84], [0.86, 7.24, 8.84], [5.83, 10.1, 9.4], [-2.04, 7.91, 9.82], [-2.92, 9.43, 9.82], [-3.8, 7.91, 9.82], [-3.79, 8.92, 11.26], [-2.92, 7.41, 11.26], [-2.04, 8.92, 11.26], [0.0, 6.73, 11.78], [-4.97, 9.59, 12.21], [-2.9, 6.05, 12.22], [-0.88, 9.61, 12.22], [2.05, 5.59, 13.64], [-0.01, 9.12, 13.64], [-2.01, 5.56, 13.65], [-2.94, 8.41, 14.31], [0.91, 6.31, 14.61], [0.0, 7.8, 14.6], [-0.85, 6.28, 14.63], [-0.89, 7.34, 16.06], [0.08, 5.8, 16.04], [0.93, 7.38, 16.03], [-2.76, 5.16, 16.36], [-2.0, 7.96, 17.22], [-3.03, 9.45, 17.21], [-3.81, 7.82, 17.24], [10.86, 0.46, 6.62], [8.75, 4.12, 6.62], [6.64, 0.46, 6.62], [5.83, 3.37, 7.03], [9.61, 1.19, 7.36], [8.75, 2.67, 7.36], [7.89, 1.19, 7.36], [7.88, 2.19, 8.84], [8.75, 0.69, 8.84], [9.61, 2.18, 8.84], [2.92, 5.05, 9.4], [6.71, 2.86, 9.82], [5.83, 4.38, 9.82], [4.95, 2.86, 9.82], [4.96, 3.87, 11.26], [5.83, 2.36, 11.26], [6.7, 3.87, 11.26], [8.75, 1.68, 11.78], [3.78, 4.54, 12.22], [5.84, 1.03, 12.23], [7.89, 4.53, 12.23], [10.76, 0.5, 13.65], [8.77, 4.02, 13.68], [6.71, 0.53, 13.69], [5.85, 3.34, 14.3], [9.64, 1.19, 14.67], [8.75, 2.71, 14.71], [7.89, 1.17, 14.71], [7.88, 2.15, 16.2], [8.84, 0.68, 16.19], [9.69, 2.25, 16.14], [5.59, 0.08, 16.29], [6.6, 2.67, 17.18], [5.87, 4.29, 17.15], [4.93, 2.82, 16.88], [7.94, 5.51, 6.62], [5.84, 9.17, 6.62], [3.72, 5.52, 6.62], [2.91, 8.42, 7.03], [6.69, 6.24, 7.36], [5.83, 7.72, 7.36], [4.97, 6.24, 7.36], [4.97, 7.24, 8.84], [5.83, 5.74, 8.84], [6.7, 7.24, 8.84], [0.0, 10.1, 9.4], [3.79, 7.91, 9.82], [2.91, 9.43, 9.82], [2.04, 7.91, 9.82], [2.04, 8.92, 11.26], [2.92, 7.41, 11.26], [3.79, 8.92, 11.26], [5.83, 6.73, 11.78], [0.88, 9.62, 12.23], [2.93, 6.06, 12.22], [4.94, 9.59, 12.22], [7.91, 5.55, 13.64], [5.83, 9.06, 13.63], [3.81, 5.54, 13.64], [2.94, 8.45, 14.34], [6.76, 6.19, 14.61], [5.88, 7.69, 14.6], [5.01, 6.17, 14.59], [4.97, 7.19, 16.01], [5.9, 5.61, 16.04], [6.78, 7.19, 16.07], [3.02, 5.08, 16.28], [3.85, 7.88, 16.99], [3.09, 9.45, 17.21], [2.07, 8.0, 17.12], [8.0, 3.43, 29.22], [8.45, 1.63, 26.79], [8.01, 3.44, 24.19], [8.54, 1.61, 21.43], [7.86, 3.69, 19.14], [5.76, 5.76, 29.22], [6.21, 3.96, 26.79], [5.76, 5.77, 24.19], [6.26, 4.06, 21.71], [5.83, 6.42, 18.36], [4.86, 2.66, 29.22], [5.31, 0.85, 26.79], [4.87, 2.66, 24.19], [5.42, 0.97, 21.65], [5.07, 3.11, 19.2], [3.51, 8.1, 29.22], [3.97, 6.29, 26.79], [3.52, 8.1, 24.19], [3.94, 6.13, 21.54], [3.28, 8.09, 19.23], [2.61, 4.99, 29.22], [3.07, 3.18, 26.79], [2.62, 4.99, 24.19], [2.94, 3.18, 21.6], [2.24, 4.71, 19.12], [1.72, 1.88, 29.22], [2.17, 0.07, 26.79], [1.72, 1.88, 24.19], [2.22, 0.05, 21.7], [2.58, 1.64, 18.38], [7.1, 0.33, 29.22], [1.72, 8.62, 26.79], [7.11, 0.33, 24.19], [1.56, 8.72, 21.57], [7.17, 0.39, 18.95], [0.37, 7.32, 29.22], [0.83, 5.51, 26.79], [0.38, 7.32, 24.19], [0.87, 5.61, 21.57], [0.15, 7.0, 18.38], [-0.53, 4.21, 29.22], [-0.07, 2.4, 26.79], [-0.52, 4.21, 24.19], [-0.02, 2.21, 21.57], [-0.66, 4.08, 19.33], [10.24, 1.1, 29.22], [4.87, 9.4, 26.79], [10.25, 1.11, 24.19], [4.87, 9.41, 21.62], [10.17, 1.17, 18.69], [-1.87, 9.65, 29.22], [-1.42, 7.84, 26.79], [-1.86, 9.65, 24.19], [-1.39, 7.76, 21.72], [-1.58, 9.45, 19.32], [-2.77, 6.54, 29.22], [-2.31, 4.73, 26.79], [-2.76, 6.55, 24.19], [-2.37, 4.68, 21.8], [-2.78, 6.58, 19.3], [-5.01, 8.87, 29.22], [7.11, 7.06, 26.79], [-5.0, 8.88, 24.19], [7.0, 7.06, 21.58], [-4.8, 9.14, 19.22]], "largest_force_eV_per_A": 0.081}, "run_times": ["structure search with the learned potential PET-MAD and D3 (205 atoms): 551 s on 16 vCPUs (AMD EPYC).", "r²SCAN+rVV10 relaxation of a slab in our DFT code, 3 runs (65 to 205 atoms): 68 to 609 s each on 16 vCPUs (AMD EPYC).", "r²SCAN+rVV10 single point of a slab in our DFT code (205 atoms): 350 s on 60 vCPUs (AMD EPYC).", "r²SCAN+rVV10 single point of a slab in our DFT code, 2 runs (65 to 140 atoms): 99 to 107 s each on 16 vCPUs (AMD EPYC, Intel Xeon)."]}